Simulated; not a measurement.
{"material": "amorphous Y₅₁Si₃₂Zr₁₇ oxide", "family": "amorphous high-κ oxides", "design": {"base": "Y", "second": "Si", "second_percent": 32, "third": "Zr", "third_percent": 17, "fourth": null, "fourth_percent": 0, "nitrogen": 0}, "nominal_atomic_percent": {"O": 63.57, "Si": 11.66, "Y": 18.58, "Zr": 6.19}, "method": "The learned potential PET-MAD-S 1.6 cooled 6 melts of about 97 atoms (starting temperature 3800 to 4300 K) at 84 to 95 K/ps, with its pressure corrected to DFT's, to 45% of their starting temperature, and then to 300 K in a few ps. r²SCAN+rVV10 then relaxed each glass's atoms and volume at 0 K. Springs kept the hot anions from pairing. So fast a quench leaves more disorder than a real glass has, and the composition may really crystallise or unmix. VASP then calculated the cells in r²SCAN+rVV10 at one k-point, without spin. A cell counts as relaxed if no force is over 0.15 eV/Å. A learned potential proposes how the ions follow a strain or a field, and directions in which it slides are pinned. That can leave one cell's modulus a fifth too high. The moduli are Voigt's averages, an upper bound. Neighbours are counted within 1.32 times the cation's usual distance to its three nearest anions, and their means are over the cations. The mean bond length averages each kind of bond's median. The formation energy is from the elements' crystals and molecules, whose runs had their own cutoff and k-meshes, with no correction. The electrons' responses are plain r²SCAN's. The spectrum is of independent electrons on a finer mesh, with the empty bands raised by HSE06's shift. Tauc's line is fitted where α is 30,000 to 200,000 per cm, and no gap is given where it ends well below the cells' lowest transitions. The index is at 633 nm, from ε∞ in a finite field, with that spectrum's dispersion.", "check_against_measurements": {"summary": "Against measurements on dense films and bulk glasses of oxides and oxynitrides, this method's mean error, and its root-mean-square error in a change, were: density 1% low and 5% (45 cases); Young's modulus 18% low and 21% (29 cases); index 1% high and 3% (34 cases); dielectric constant κ 3% low and 37% (76 cases); Tauc gap 13% low and 23% (31 cases, and 1 with no value). Over amorphous materials of all sorts, they were 1% high and 2% for 50 bond lengths, and 1% high and 13% for 53 coordination numbers. No formation energy or thermal conductivity was compared.", "properties": {"density": {"bar": "met", "least_change_taken_as_resolved": "12%"}, "Young's modulus": {"bar": "missed, with an error in a change of 21% (23% among films), against a bar of 11% and 64% for predicting no change", "least_change_taken_as_resolved": "26%"}, "refractive index": {"bar": "missed, with an error in a change of 4.1% among films, against a bar of 3.5% and 19% for predicting no change", "least_change_taken_as_resolved": "7%"}, "dielectric constant κ": {"bar": "missed, with an error in a change of 37% (45% among films), against a bar of 15% and 90% for predicting no change", "least_change_taken_as_resolved": "57%"}, "Tauc gap": {"bar": "missed, with an error in a change of 23%, against a bar of 9% and 39% for predicting no change", "least_change_taken_as_resolved": "26%"}, "mean bond length": {"bar": "missed, with an error in a change of 2.7% among films, against a bar of 2% and 22% for predicting no change", "least_change_taken_as_resolved": "4%"}, "mean coordination number": {"bar": "missed, with an error in a change of 13% (15% among films), against a bar of 10% and 69% for predicting no change", "least_change_taken_as_resolved": "17%"}}}, "density_g_per_cm3": {"mean": 4.453, "standard_error": 0.038, "cells": 6}, "youngs_modulus_gpa": {"mean": 102.042, "standard_error": 4.649, "cells": 6}, "refractive_index": {"mean": 1.874, "standard_error": 0.011, "cells": 4}, "static_dielectric_constant": {"mean": 13.682, "standard_error": 0.524, "cells": 4}, "tauc_gap_ev": {"mean": 5.701, "standard_error": 0.052, "cells": 4}, "mean_coordination": {"mean": 5.75, "standard_error": 0.044, "cells": 6}, "mean_bond_length_angstrom": {"mean": 2.132, "standard_error": 0.004, "cells": 6}, "formation_energy_ev_per_atom": {"mean": -3.549, "standard_error": 0.003, "cells": 6}, "reuss_lower_bound_on_youngs_modulus_gpa": 72.204, "neighbours": {"O": {"Si": {"number": 0.735, "median_distance_angstrom": 1.631}, "Y": {"number": 1.962, "median_distance_angstrom": 2.324}, "Zr": {"number": 0.597, "median_distance_angstrom": 2.116}}, "Si": {"O": {"number": 4.0, "median_distance_angstrom": 1.631}}, "Y": {"O": {"number": 6.722, "median_distance_angstrom": 2.324}}, "Zr": {"O": {"number": 6.139, "median_distance_angstrom": 2.116}}}, "spectrum": {"note": "Near and below the gap it includes the defect states that so fast a quench leaves.", "photon_energy_ev": [4.7, 5.2, 5.7, 6.2, 6.7, 7.2, 7.7, 8.2, 8.7], "epsilon_2": [0.0, 0.006, 0.026, 0.248, 0.85, 1.758, 2.612, 3.197, 3.772]}, "notes_on_the_results": {"remarks": ["HSE06's highest filled and lowest empty levels at Γ, which may be a defect's, lie 5.59, 5.18, 5.68, 5.34 eV apart in the cells. It puts the six levels on each side of the gap 1.15 eV further apart, on average, than r²SCAN does.", "Tauc's line is fitted to the cells' mean r²SCAN spectrum of independent electrons, raised by that much, where α is 30,000 to 200,000 cm⁻¹. α first reaches 10,000 cm⁻¹ at 5.90 eV and 100,000 cm⁻¹ at 6.60 eV.", "The cells' own indices are 1.851, 1.889, 1.898, 1.859, and those cells' mean density is 4.451 g/cm³."]}, "run_times": ["melt and quench on the learned potential PET-MAD-S 1.6 (with VASP's single points, to correct its pressure), 6 runs (96 to 99 atoms): 7,235 to 7,735 s each on 4 vCPUs (AMD EPYC).", "r²SCAN+rVV10 relaxation in VASP, 6 runs (96 to 99 atoms): 354 to 882 s each on 16 vCPUs (AMD EPYC).", "r²SCAN response to a field in VASP, 4 runs (96 to 99 atoms): 2,449 to 5,791 s each on 16 vCPUs (AMD EPYC, Intel Xeon).", "r²SCAN+rVV10 force constants in VASP, 4 runs (96 to 99 atoms): 599 to 999 s each on 16 vCPUs (AMD EPYC).", "r²SCAN+rVV10 elastic constants in VASP, 6 runs (96 to 99 atoms): 844 to 7,795 s each on 16 vCPUs (AMD EPYC, Intel Xeon).", "HSE06 levels in VASP, 4 runs (96 to 99 atoms): 170 to 378 s each on 16 vCPUs (AMD EPYC, Intel Xeon).", "r²SCAN optical spectrum in VASP, 4 runs (96 to 99 atoms): 897 to 1,005 s each on 16 vCPUs (AMD EPYC)."]}